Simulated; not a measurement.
{"formula": "Ba3V2S8", "space_group": "R-3m", "property": "refractive index and optical absorption", "method": {"name": "r²SCAN+rVV10 by independent particles, moved to HSE06's gap, without excitons, local fields, phonons or spin–orbit coupling", "program": "dft", "known_error": "In our tests on 54 crystals with direct gaps over 1.2 eV, it missed the refractive index measured below the gap by 3% on average, while Abbe numbers were about a quarter too high, and absorption near the edge was often only half the measured."}, "notes": ["The onsets share the error of HSE06's gap. We have no test on such crystals, and in our tests on other compounds of early transition metals HSE06 was usually wider than the measured gap, mostly an edge of absorption, by 0.4 to 1.0 eV.", "Coordinates of k are in the reciprocal axes of the conventional cell.", "The remaining notes are on the crystal's structure and ground state.", "The gap in r²SCAN+rVV10 is typically 20 to 30% too narrow, by our tests."], "structure": {"cell": {"a": 6.659, "c": 26.192}, "sites": [["Ba", "3a", 0, 0, 0], ["Ba", "6c", 0, 0, 0.2096], ["V", "6c", 0, 0, 0.4077], ["S", "6c", 0, 0, 0.3265], ["S", "18h", 0.1613, 0.8387, 0.1043]], "relaxed_in": "r²SCAN+rVV10", "starting_structure": "a calculated one from the Open Quantum Materials Database"}, "values": {"refractive_index_at_long_wavelengths": 2.6, "electronic_permittivity": 6.76, "refractive_index_at_589_nm": 3.03, "refractive_index_at_589_nm_by_polarisation": {"across c": 3.07, "along c": 2.93}, "birefringence_at_long_wavelengths": 0.042, "birefringence_at_589_nm": 0.139, "abbe_number": null, "onset_of_direct_absorption_at_1_per_μm_eV": 2.37, "onset_above_band_gap_eV": 0.25, "onset_of_direct_absorption_at_10_per_μm_eV": 2.43, "direct_absorption_at_589_nm_per_μm": 0, "efficiency_of_an_ideal_solar_cell_0.5_μm_thick_by_direct_absorption_percent": 13.1}, "ground_state": {"method": "r²SCAN+rVV10", "program": "dft", "energy_above_hull_meV_per_atom": 0, "magnetic_order": "none"}, "notes_on_the_results": {"notes": ["Every transition is moved up by 0.68 eV, which makes the least direct gap 2.37 eV, as in HSE06. The band gap in HSE06 is 2.12 eV, and without phonons nothing is absorbed between the two.", "The transition across r²SCAN+rVV10's least direct gap, at a point near k = (0.29, 0, 1.3), is weak: its Kane energy 2|p|²/m is 0.30 eV, as a mean over polarisations (0.44 across c and 0.00 along c). The first transition at that point whose mean Kane energy is 1 eV or more lies 1.86 eV higher. But absorption is strong just above that gap, so the transition across the least direct gap doesn't describe the edge.", "Some polarisation reaches 1 per μm at 2.37 eV, and at 2.47 eV all of them do, a spread of 0.10 eV. By axis, it is first reached at 2.37 eV across c and 2.47 eV along c.", "Up to 9 eV, the mean ε₂, smoothed, has peaks of 8.1 at 3.0 eV, 9.3 at 4.2 eV, 6.9 at 5.9 eV and 4.9 at 6.9 eV.", "The mean index rises by 0.5276 from 656 to 486 nm, for an Abbe number of 3.8, which doesn't count, since the crystal absorbs at or near those wavelengths.", "Sunlight (AM1.5G) offers 12.1 mA/cm² above the band gap of 2.12 eV, of which a film 500 nm thick on a mirror, with no reflection at its front, absorbs 7.9 by direct transitions. With only the radiative loss of a perfect absorber with that gap, a film's efficiency would be 13.1%."]}, "run_times": {"this_property": ["HSE06 single point with band energies (13 atoms, 49 k-points, bands at 5 k-points): 18 s on 16 vCPUs (AMD EPYC).", "r²SCAN+rVV10 single point with independent-particle optics, 2 runs (13 atoms, 108 k-points): 22 s (1 k-point for the optics, 49 empty bands) and 5.3 min (86 empty bands) on 4 vCPUs (AMD EPYC).", "Together these used 28 vCPU-minutes."]}}